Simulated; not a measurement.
{"formula": "SrAg4In6", "space_group": "P-6m2", "property": "relaxed structure and formation energy", "method": {"name": "r²SCAN", "program": "dft", "known_error": "On alloys and other crystals with few anions or none in our tests, it missed measured formation enthalpies by 0.05 eV per atom and volumes by 1.5% on average. Its competing phases and elements may have used any of our builds. Put on one zero, their energies agreed within 0.13 meV per atom in nine of ten, but about one magnetic run in fifty ended in another state."}, "notes": ["A learned potential took the relaxation's first steps, and DFT finished it. No distortion of lower symmetry was looked for, except any that an order of spins or orbitals brings, so the crystal may be unstable against one.", "The hull is built from a list of measured and predicted phases of these elements, in the same method. Most of those were relaxed by a learned potential and then loosely by DFT, which in a few left the potential's cell as it was.", "In our tests the cohesive energies of 22 transition metals missed by 0.4 eV per atom on average, and a compound carries its elements' errors in proportion.", "The states at the Fermi level are averaged over about 0.1 eV.", "A label such as Ag1 counts that element's sites, in the structure's order.", "The formation energy is relative to fcc Sr (ferromagnetic in r²SCAN, unlike the real metal; the moments lower that metal by about 8 meV per Sr atom), fcc Ag and tetragonal In.", "Our list of phases has no other structure of this formula, so none was compared."], "values": {"formation_energy_eV_per_atom": -0.205, "energy_above_hull_meV_per_atom": 25, "cohesive_energy_eV_per_atom": 2.72, "band_gap_eV": 0.0, "states_at_fermi_level_per_eV_per_atom": 0.38, "unenhanced_sommerfeld_coefficient_mJ_per_K2_per_mol_of_atoms": 0.9, "density_g_per_cm3": 7.77, "volume_Å3_per_atom": 23.46, "magnetic_order": "none", "dimensions_of_bonding": 3, "is_polar": false, "nearest_neighbours_Å": {"Ag–In": 2.82, "Sr–In": 3.6}, "neighbours": {"Sr": "12 In (6 at 3.60 and 6 at 4.06 Å) and 6 Ag at 3.70 Å", "Ag1": "9 In (3 at 2.82 and 6 at 2.97 Å) [tricapped trigonal prism]", "Ag2": "6 In (2 at 2.84 and 4 at 2.91 Å), 2 Ag at 3.03 Å and 2 Sr at 3.70 Å", "In1": "5 Ag (1 at 2.82 and 4 at 2.91 Å), 6 In (2 at 3.18 and 4 at 3.38 Å) and 2 Sr at 4.06 Å", "In2": "4 Ag (2 at 2.84 and 2 at 2.97 Å), 6 In (2 at 3.26 and 4 at 3.38 Å) and 2 Sr at 3.60 Å"}, "lowest_mixture_of_other_formulas": [{"formula": "SrAg6In6", "space_group": "Immm", "share_of_atoms": 0.752, "formation_energy_eV_per_atom": -0.208, "structure_is_from": "Alexandria"}, {"formula": "Sr2AgIn12", "space_group": "P4/nbm", "share_of_atoms": 0.248, "formation_energy_eV_per_atom": -0.295, "structure_is_from": "Alexandria"}], "energy_above_that_mixture_meV_per_atom": 25}, "structure": {"cell": {"a": 8.068, "c": 4.578}, "sites": [["Sr", "1a", 0, 0, 0], ["Ag", "1c", "1/3", "2/3", 0], ["Ag", "3k", 0.7919, 0.2081, 0.5], ["In", "3j", 0.5354, 0.4646, 0], ["In", "3k", 0.1985, 0.8015, 0.5]], "relaxed_in": "r²SCAN", "before_relaxation": {"source": "a calculated one from the Alexandria database", "space_group": "P-6m2", "cell": {"a": 8.212, "c": 4.567}, "sites": [["Sr", "1a", 0, 0, 0], ["Ag", "1c", "1/3", "2/3", 0], ["Ag", "3k", 0.7934, 0.2066, 0.5], ["In", "3j", 0.5346, 0.4654, 0], ["In", "3k", 0.1986, 0.8014, 0.5]]}}, "notes_on_the_results": {"notes": ["The relaxed crystal is itself among the listed phases, one from Alexandria.", "No lower state came from starting with parallel spins."]}, "run_times": {"relaxation_and_ground_state": ["The learned potential PET-MAD, first guess at the structure, which DFT may not use (11 atoms): 24 s on 4 vCPUs (Intel Xeon).", "r²SCAN single point, 5 runs (11 atoms): from 13 s (45 k-points, spin-polarised) to 23 s (200 k-points, spin-polarised, light settings) on 4 vCPUs (AMD EPYC), summing to 91 s.", "r²SCAN relaxation, 2 runs (11 atoms, 5 steps): 10 s (200 k-points) and 14 s (396 k-points) on 16 vCPUs (AMD EPYC).", "r²SCAN single point with band energies (11 atoms, 225 k-points, bands at 88 k-points): 13 s on 16 vCPUs (AMD EPYC).", "Together these used 18 vCPU-minutes."]}}